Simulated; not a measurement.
{"material": "amorphous SiO₂/largely crystalline HfO₂ with an oxide layer of 75% Mo and 25% Ba", "family": "dipole layers between amorphous silica and largely crystalline hafnia", "design": {"dopant": "Mo", "codopant": "Ba", "share": 25}, "added_cations_1e14_per_cm2": {"Ba": 1.81, "Mo": 5.44}, "method": "Learned potentials made this structure. NEP89 quenched the two films, and PET-MAD relaxed them, and then, with every mass set to 25 u, melted the middle of the stack at 5000 K, held it at 3200 K for 4.5 ps, cooled it to 1400 K in 9 ps and then to 100 K, and relaxed it. r²SCAN at 500 eV (PAW, Γ point, dipole correction) then relaxed it for up to 12 steps, towards 0.12 eV/Å. Atoms tagged 0 stayed where the potentials put them, and those tagged 2 moved as one body. The undoped stacks' and crystalline oxides' values were calculated beforehand in the DFT code, with the same PAW files. A threshold shift is the vacuum step of a blank, which is the same stack with a layer of HfO₂, less this stack's.", "check_against_measurements": "This method missed its check: for six elements, differences between mean shifts were 0.32 V off, where 0.25 was allowed and predicting no change gives 0.44. That supports a large change's direction, and not its size. The other quantities are unchecked. No measured shift was compared for Ba. No measured shift was compared for Mo.", "limits": "There is no silicon channel, gate metal or fixed charge, and the layer was put at the interface by hand. The potentials have no explicit long-range electrostatics. PET-MAD's energies favour large dipoles more than r²SCAN's do, so it probably exaggerates differences between layers. The slab's free faces can set its gap. The melt's height is fixed by an assumed volume for each oxide, which the added thickness mostly repeats.", "note": "This is one small glass. Its step scatters from glass to glass by 0.6 to 1.2 V, depending on the layer, so only the mean of many is a prediction. A state's shares are as the DFT code divides it among the atoms, and another division would give other shares.", "zero_of_the_shifts": "The blank only adds HfO₂ to HfO₂, which should shift nothing, yet its vacuum step lies 0.26 ± 0.05 V from that of the stack with no layer, for an unknown cause. So the zero of these shifts is unsure by about that much, and those from the blank were mostly more negative than the measured ones.", "threshold_shift_of_all_cells_V": {"mean": -0.727, "standard_error": 0.089, "cells": 125, "mean_from_the_stack_with_no_layer": -0.458}, "r2SCAN": {"vacuum_step_hafnia_less_silica_eV": -0.688, "slab_gap_eV": 1.742, "highest_filled_state_shares": {"O": 0.95, "Si": 0.0, "Hf": 0.05, "Mo": 0.0, "Ba": 0.0}, "lowest_empty_state_shares": {"O": 0.36, "Si": 0.01, "Hf": 0.01, "Mo": 0.62, "Ba": 0.0}, "threshold_shift_V": -1.137, "largest_force_left_eV_per_angstrom": 0.458, "dopants": {"Ba": {"effective_coordination_number": 5.58, "oxygen_bond_angstrom": 2.753, "share_of_its_oxygens_on_Si": 0.0, "share_of_its_oxygens_on_Hf": 0.55}, "Mo": {"effective_coordination_number": 4.11, "oxygen_bond_angstrom": 1.797, "share_of_its_oxygens_on_Si": 0.17, "share_of_its_oxygens_on_Hf": 0.38}}, "Si_O_Si_bridges": 46, "oxygens_on_one_Si": 4, "O_O_bonds": 0}, "structure_from_the_learned_potentials": {"cell_angstrom": [10.5, 10.5, 31.0], "elements": "O Si O O O O O O Si Si O O O Si O O O Si O O Si O O O Si Si O Si Si Si Si O O O O O O Si Si O Si O Si O O O O O Si Si O O O Si O O O Si O O Si O Si O O Si Si O O O O O Hf O O O Hf O O O O O O O O O Hf O Hf O O O O O O O Hf O O O O O Hf O Hf O O O Hf O Hf Hf Hf O O O Hf O Hf Hf O O O Hf Hf O Hf O Hf O O Hf O O O Hf O Hf Hf Hf O Hf O O Mo O O Ba O Mo O O O O O O O Mo Mo O O Mo O O O O O Ba O O Mo O", "tags": "1100001100011111010100011011000110001000100101011100010010010101011010002121112222112222121221221112211112122222121211112112212221221111121221111111111111111111111111111111", "positions_angstrom": [[9.88, 4.24, 12.29], [0.717, 1.193, 9.616], [7.84, 9.416, 5.954], [8.157, 5.403, 7.743], [1.144, 0.239, 6.2], [3.814, 4.537, 5.941], [6.538, 8.807, 10.665], [6.919, 0.869, 9.911], [5.002, 1.686, 6.476], [2.759, 5.348, 6.903], [5.724, 2.92, 5.73], [3.715, 1.608, 12.231], [4.545, 10.448, 10.222], [4.252, 0.137, 11.815], [7.213, 4.696, 11.819], [3.114, 9.524, 12.204], [7.448, 3.324, 9.251], [8.768, 5.202, 11.618], [1.737, 1.59, 8.322], [1.446, 0.02, 13.78], [8.158, 5.497, 6.115], [0.932, 2.723, 6.002], [3.029, 6.828, 6.322], [9.152, 5.154, 10.049], [9.442, 8.247, 11.955], [9.995, 9.21, 9.006], [9.589, 8.543, 10.388], [0.567, 3.198, 11.928], [6.322, 9.556, 6.52], [4.019, 7.942, 6.938], [8.679, 4.283, 8.793], [5.259, 5.603, 10.312], [9.022, 6.699, 12.187], [1.177, 5.092, 6.802], [6.14, 9.698, 8.137], [0.122, 8.522, 5.957], [0.582, 2.224, 13.213], [4.744, 5.787, 8.8], [5.435, 4.437, 6.184], [9.903, 0.354, 9.055], [5.694, 4.371, 11.301], [5.652, 0.36, 5.859], [0.051, 3.935, 6.58], [4.659, 4.146, 12.542], [9.838, 3.474, 7.975], [5.394, 2.986, 10.488], [8.956, 8.503, 7.993], [1.271, 0.217, 10.875], [1.514, 9.859, 12.263], [6.277, 2.248, 9.349], [4.578, 7.365, 8.374], [5.369, 8.294, 6.106], [9.338, 4.465, 5.626], [6.611, 8.99, 12.292], [8.583, 6.984, 5.715], [2.973, 9.179, 6.847], [0.279, 2.516, 10.465], [1.333, 9.26, 6.804], [5.412, 1.902, 8.021], [2.111, 3.757, 11.869], [9.041, 8.372, 6.371], [5.664, 10.306, 12.605], [1.845, 1.586, 6.703], [8.213, 9.122, 12.632], [5.596, 4.886, 7.747], [3.386, 3.154, 12.681], [6.039, 10.014, 9.693], [3.397, 1.702, 6.293], [0.428, 8.668, 12.481], [3.217, 5.222, 8.486], [0.969, 8.95, 8.361], [6.674, 5.241, 5.486], [6.496, 7.718, 25.088], [1.831, 0.802, 19.957], [10.452, 5.98, 25.461], [4.11, 2.368, 21.804], [8.157, 9.482, 20.143], [9.369, 2.498, 21.861], [2.394, 9.476, 25.508], [5.198, 9.467, 25.458], [2.712, 4.22, 23.684], [10.493, 4.231, 23.498], [4.069, 9.505, 21.677], [6.638, 2.436, 21.617], [2.394, 5.97, 25.502], [7.968, 0.721, 23.697], [6.494, 0.719, 25.084], [7.64, 9.472, 25.514], [0.255, 4.239, 21.4], [10.499, 0.723, 23.501], [9.35, 9.435, 21.828], [10.444, 2.483, 25.452], [2.718, 0.721, 23.693], [3.088, 2.419, 17.992], [5.249, 7.713, 23.5], [7.971, 7.726, 23.703], [2.715, 9.462, 20.089], [4.296, 7.734, 19.679], [1.397, 2.557, 21.624], [5.242, 4.217, 23.492], [2.388, 2.475, 25.503], [0.478, 2.111, 15.87], [5.534, 0.702, 21.321], [1.817, 7.638, 19.961], [2.873, 2.575, 20.183], [0.001, 7.737, 23.508], [9.503, 4.223, 19.857], [7.965, 4.227, 23.691], [3.832, 5.97, 23.975], [7.635, 2.472, 25.503], [9.083, 5.976, 23.988], [1.244, 4.224, 25.081], [2.89, 5.917, 20.209], [5.247, 0.714, 23.497], [1.346, 9.47, 21.602], [5.197, 5.963, 25.453], [5.578, 7.741, 21.363], [5.952, 7.801, 13.168], [0.285, 7.689, 21.392], [8.136, 6.008, 20.111], [5.193, 2.471, 25.45], [3.916, 8.001, 15.775], [6.97, 0.677, 19.839], [1.25, 7.726, 25.091], [1.245, 0.724, 25.086], [4.119, 6.08, 21.821], [3.834, 9.471, 23.98], [7.64, 5.968, 25.512], [9.078, 2.476, 23.978], [9.542, 7.672, 19.815], [10.45, 9.484, 25.472], [3.829, 2.471, 23.974], [6.623, 9.484, 21.654], [3.222, 6.656, 13.324], [9.475, 0.767, 19.925], [8.14, 2.414, 20.174], [2.872, 2.956, 14.253], [6.49, 4.22, 25.08], [0.305, 0.761, 21.394], [9.087, 9.476, 23.992], [2.719, 7.723, 23.696], [5.598, 4.215, 21.381], [4.288, 0.842, 19.572], [9.355, 5.99, 21.828], [3.897, 0.888, 17.599], [3.185, 6.193, 17.928], [8.502, 9.373, 18.035], [8.221, 0.863, 16.248], [3.593, 9.498, 17.949], [7.302, 4.159, 17.392], [5.194, 5.648, 14.885], [1.676, 4.273, 19.724], [2.866, 0.844, 15.935], [5.803, 7.19, 17.472], [4.18, 4.242, 19.992], [1.413, 5.914, 21.661], [0.978, 9.456, 18.394], [4.56, 7.073, 14.264], [4.198, 7.615, 17.657], [7.926, 3.844, 15.791], [5.609, 4.167, 17.334], [10.176, 8.753, 17.474], [6.977, 4.208, 19.838], [6.647, 5.974, 21.602], [5.451, 1.101, 16.944], [10.154, 9.645, 15.962], [0.041, 7.075, 17.074], [0.281, 4.59, 17.498], [8.11, 2.599, 18.081], [7.016, 7.746, 19.899], [1.65, 1.595, 14.716], [8.174, 5.656, 17.991]]}, "structure_after_r2SCAN": {"cell_angstrom": [10.5, 10.5, 31.0], "elements": "O Si O O O O O O Si Si O O O Si O O O Si O O Si O O O Si Si O Si Si Si Si O O O O O O Si Si O Si O Si O O O O O Si Si O O O Si O O O Si O O Si O Si O O Si Si O O O O O Hf O O O Hf O O O O O O O O O Hf O Hf O O O O O O O Hf O O O O O Hf O Hf O O O Hf O Hf Hf Hf O O O Hf O Hf Hf O O O Hf Hf O Hf O Hf O O Hf O O O Hf O Hf Hf Hf O Hf O O Mo O O Ba O Mo O O O O O O O Mo Mo O O Mo O O O O O Ba O O Mo O", "tags": "1100001100011111010100011011000110001000100101011100010010010101011010002121112222112222121221221112211112122222121211112112212221221111121221111111111111111111111111111111", "positions_angstrom": [[9.847, 4.214, 12.289], [0.718, 1.188, 9.615], [7.84, 9.416, 5.954], [8.157, 5.403, 7.743], [1.144, 0.239, 6.2], [3.814, 4.537, 5.941], [6.633, 8.792, 10.606], [6.956, 0.877, 9.9], [5.002, 1.686, 6.476], [2.759, 5.348, 6.903], [5.724, 2.92, 5.73], [3.832, 1.579, 12.135], [4.601, 10.417, 10.182], [4.298, 0.084, 11.771], [7.199, 4.72, 11.828], [3.171, 9.443, 12.075], [7.448, 3.324, 9.251], [8.767, 5.206, 11.624], [1.737, 1.59, 8.322], [1.774, 0.205, 13.596], [8.158, 5.497, 6.115], [0.932, 2.723, 6.002], [3.029, 6.828, 6.322], [9.136, 5.155, 10.051], [9.495, 8.256, 11.968], [9.995, 9.21, 9.006], [9.634, 8.544, 10.398], [0.491, 3.108, 11.972], [6.322, 9.556, 6.52], [4.019, 7.942, 6.938], [8.679, 4.283, 8.793], [5.254, 5.607, 10.309], [9.101, 6.696, 12.184], [1.177, 5.092, 6.802], [6.14, 9.698, 8.137], [0.122, 8.522, 5.957], [0.389, 2.183, 13.284], [4.744, 5.787, 8.8], [5.435, 4.437, 6.184], [9.903, 0.354, 9.055], [5.684, 4.373, 11.297], [5.652, 0.36, 5.859], [0.051, 3.935, 6.58], [4.602, 4.14, 12.497], [9.838, 3.474, 7.975], [5.407, 2.991, 10.474], [8.956, 8.503, 7.993], [1.34, 0.209, 10.807], [1.598, 9.892, 12.217], [6.284, 2.245, 9.345], [4.578, 7.365, 8.374], [5.369, 8.294, 6.106], [9.338, 4.465, 5.626], [6.638, 8.91, 12.237], [8.583, 6.984, 5.715], [2.973, 9.179, 6.847], [0.192, 2.458, 10.491], [1.333, 9.26, 6.804], [5.412, 1.902, 8.021], [2.051, 3.609, 11.845], [9.041, 8.372, 6.371], [5.698, 10.221, 12.575], [1.845, 1.586, 6.703], [8.221, 9.068, 12.642], [5.596, 4.886, 7.747], [3.376, 3.069, 12.624], [6.095, 10.012, 9.683], [3.397, 1.702, 6.293], [0.445, 8.772, 12.513], [3.217, 5.222, 8.486], [0.969, 8.95, 8.361], [6.674, 5.241, 5.486], [6.967, 8.254, 24.62], [2.369, 1.302, 19.487], [10.924, 6.516, 24.993], [4.585, 2.892, 21.337], [8.6, 10.012, 19.69], [9.846, 3.039, 21.378], [2.866, 10.012, 25.04], [5.67, 10.004, 24.99], [3.184, 4.757, 23.216], [10.965, 4.768, 23.03], [4.552, 10.051, 21.194], [7.124, 2.989, 21.152], [2.866, 6.506, 25.034], [8.44, 1.258, 23.229], [6.966, 1.255, 24.616], [8.112, 10.008, 25.046], [0.7, 4.768, 20.926], [10.971, 1.259, 23.033], [9.81, 9.968, 21.348], [10.916, 3.019, 24.984], [3.19, 1.257, 23.225], [3.483, 3.03, 17.507], [5.721, 8.249, 23.031], [8.443, 8.262, 23.235], [3.166, 9.927, 19.683], [4.713, 8.175, 19.26], [1.867, 3.08, 21.155], [5.713, 4.754, 23.024], [2.86, 3.011, 25.035], [0.611, 2.643, 15.843], [6.026, 1.254, 20.89], [2.226, 8.15, 19.504], [3.324, 3.133, 19.736], [0.473, 8.273, 23.04], [9.953, 4.757, 19.36], [8.437, 4.763, 23.223], [4.304, 6.506, 23.507], [8.107, 3.008, 25.035], [9.555, 6.512, 23.519], [1.716, 4.76, 24.613], [3.342, 6.442, 19.78], [5.719, 1.25, 23.028], [1.796, 9.99, 21.158], [5.669, 6.5, 24.985], [6.042, 8.266, 20.899], [5.918, 7.664, 12.977], [0.716, 8.208, 20.93], [8.585, 6.556, 19.626], [5.665, 3.007, 24.982], [3.924, 8.384, 15.381], [7.44, 1.206, 19.4], [1.722, 8.262, 24.623], [1.717, 1.261, 24.618], [4.604, 6.6, 21.373], [4.306, 10.007, 23.512], [8.112, 6.505, 25.044], [9.55, 3.012, 23.51], [9.976, 8.208, 19.334], [10.922, 10.02, 25.004], [4.3, 3.008, 23.505], [7.099, 10.011, 21.199], [2.989, 6.829, 13.101], [9.956, 1.307, 19.453], [8.603, 2.95, 19.694], [2.859, 2.868, 14.16], [6.962, 4.756, 24.612], [0.78, 1.293, 20.922], [9.559, 10.012, 23.524], [3.191, 8.26, 23.228], [6.061, 4.761, 20.925], [4.839, 1.498, 19.064], [9.818, 6.516, 21.339], [4.273, 1.477, 17.257], [3.544, 6.681, 17.544], [8.931, 9.971, 17.524], [8.464, 1.627, 15.593], [4.091, 9.992, 17.623], [7.662, 4.717, 16.998], [4.735, 5.75, 14.791], [2.113, 4.806, 19.281], [2.88, 1.033, 15.975], [6.114, 7.819, 16.88], [4.629, 4.774, 19.555], [1.871, 6.441, 21.223], [1.375, 9.961, 18.002], [4.368, 7.184, 14.009], [4.505, 8.143, 17.22], [8.13, 4.354, 15.344], [5.976, 4.813, 17.021], [10.593, 9.474, 16.961], [7.426, 4.757, 19.362], [7.127, 6.518, 21.129], [5.664, 1.664, 16.301], [10.71, 10.635, 15.551], [0.354, 7.838, 16.412], [0.783, 5.267, 17.034], [8.413, 3.1, 17.611], [7.444, 8.292, 19.4], [1.577, 1.627, 14.814], [8.614, 6.205, 17.503]]}, "run_times": ["melt and quench of 2 cells with the learned potential PET-MAD, 64 runs (172 atoms): 2,215 to 5,011 s each on 4 vCPUs (AMD EPYC, Intel Xeon).", "r²SCAN relaxation, 128 runs (172 atoms): 112 to 2,247 s each on 16 vCPUs (AMD EPYC, Intel Xeon).", "HSE06 single point, 4 runs (172 atoms): 556 to 752 s each on 16 vCPUs (AMD EPYC, Intel Xeon)."]}